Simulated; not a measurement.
{"material": "amorphous SiO₂/largely crystalline HfO₂ with an oxide layer of Lu", "family": "dipole layers between amorphous silica and largely crystalline hafnia", "design": {"dopant": "Lu", "codopant": null, "share": 50}, "added_cations_1e14_per_cm2": {"Lu": 7.26}, "method": "Learned potentials made this structure. NEP89 quenched the two films, and PET-MAD relaxed them, and then, with every mass set to 25 u, melted the middle of the stack at 5000 K, held it at 3200 K for 4.5 ps, cooled it to 1400 K in 9 ps and then to 100 K, and relaxed it. r²SCAN at 500 eV (PAW, Γ point, dipole correction) then relaxed it for up to 12 steps, towards 0.12 eV/Å. Atoms tagged 0 stayed where the potentials put them, and those tagged 2 moved as one body. The undoped stacks' and crystalline oxides' values were calculated beforehand in the DFT code, with the same PAW files. A threshold shift is the vacuum step of a blank, which is the same stack with a layer of HfO₂, less this stack's.", "check_against_measurements": "This method missed its check: for six elements, differences between mean shifts were 0.32 V off, where 0.25 was allowed and predicting no change gives 0.44. That supports a large change's direction, and not its size. The other quantities are unchecked. No measured shift was compared for Lu.", "limits": "There is no silicon channel, gate metal or fixed charge, and the layer was put at the interface by hand. The potentials have no explicit long-range electrostatics. PET-MAD's energies favour large dipoles more than r²SCAN's do, so it probably exaggerates differences between layers. The slab's free faces can set its gap. The melt's height is fixed by an assumed volume for each oxide, which the added thickness mostly repeats.", "note": "This is one small glass. Its step scatters from glass to glass by 0.6 to 1.2 V, depending on the layer, so only the mean of many is a prediction. A state's shares are as the DFT code divides it among the atoms, and another division would give other shares.", "zero_of_the_shifts": "The blank only adds HfO₂ to HfO₂, which should shift nothing, yet its vacuum step lies 0.26 ± 0.05 V from that of the stack with no layer, for an unknown cause. So the zero of these shifts is unsure by about that much, and those from the blank were mostly more negative than the measured ones. This layer's mean shift is negative from the blank and positive from the stack with no layer, so the calculation doesn't show which way it moves a threshold.", "threshold_shift_of_all_cells_V": {"mean": -0.252, "standard_error": 0.076, "cells": 128, "mean_from_the_stack_with_no_layer": 0.013}, "r2SCAN": {"vacuum_step_hafnia_less_silica_eV": -1.467, "slab_gap_eV": 3.918, "highest_filled_state_shares": {"Si": 0.0, "O": 0.92, "Hf": 0.02, "Lu": 0.06}, "lowest_empty_state_shares": {"Si": 0.0, "O": 0.39, "Hf": 0.61, "Lu": 0.0}, "threshold_shift_V": -0.317, "largest_force_left_eV_per_angstrom": 0.096, "dopants": {"Lu": {"effective_coordination_number": 5.11, "oxygen_bond_angstrom": 2.203, "share_of_its_oxygens_on_Si": 0.46, "share_of_its_oxygens_on_Hf": 0.54}}, "Si_O_Si_bridges": 42, "oxygens_on_one_Si": 12, "O_O_bonds": 0}, "structure_from_the_learned_potentials": {"cell_angstrom": [10.5, 10.5, 29.0], "elements": "Si Si Si O O Si O Si O O O O O Si O Si O Si O O O Si O O Si O O O O O Si Si Si O Si Si O Si O O O O Si O Si O O O O O Si Si O O O Si Si O O O Si O O Si O O O O O O O O O O Hf O Hf Hf Hf O O Hf O O O O O O Hf Hf O Hf Hf O O Hf Hf O O Hf Hf Hf O O O Hf O Hf O Hf Hf O O O O O Hf O O Hf O O O O O O O O O O Hf O O O O O Hf O O Hf O O O Hf Lu Lu O Lu O O O O O O Lu Lu O Lu O O O O Lu Lu", "tags": "01111111100001010101110111110010001100111110011111000000000100001001011121112222112112211221212212122121211122121112112211112121121122212122222111111111111111111111", "positions_angstrom": [[6.223, 4.49, 6.447], [6.052, 4.579, 9.519], [8.276, 2.637, 10.563], [4.715, 5.465, 12.867], [7.939, 0.345, 13.495], [1.345, 5.743, 10.631], [1.009, 4.91, 9.283], [9.449, 7.215, 11.535], [8.438, 2.552, 12.168], [4.187, 0.811, 5.796], [7.568, 8.087, 5.898], [6.368, 3.982, 7.975], [7.666, 4.291, 5.699], [1.374, 8.649, 15.043], [9.73, 7.758, 7.379], [4.511, 1.589, 11.794], [4.166, 2.169, 7.991], [0.101, 3.419, 15.614], [9.373, 4.705, 7.634], [4.613, 5.921, 15.907], [2.032, 9.822, 11.104], [2.81, 9.769, 12.523], [4.89, 8.663, 6.252], [1.881, 9.749, 13.877], [7.338, 1.721, 13.038], [6.171, 6.143, 9.982], [8.399, 7.13, 10.307], [6.676, 9.137, 10.392], [3.679, 10.112, 8.09], [10.27, 10.38, 7.107], [7.28, 10.315, 9.366], [9.988, 9.17, 8.121], [6.169, 7.696, 6.707], [6.127, 0.39, 8.272], [6.927, 7.578, 9.818], [3.994, 4.58, 11.691], [9.416, 6.224, 5.35], [9.2, 7.764, 5.845], [9.606, 3.197, 9.852], [2.441, 5.016, 11.553], [3.926, 8.668, 12.454], [10.35, 8.531, 11.162], [1.234, 8.668, 10.306], [8.571, 9.499, 8.798], [10.389, 3.931, 8.646], [3.494, 0.759, 12.796], [7.898, 1.155, 10.022], [7.083, 3.695, 10.371], [10.459, 5.932, 11.456], [0.25, 4.903, 14.848], [9.216, 4.729, 6.003], [3.746, 9.859, 6.47], [6.428, 7.874, 8.331], [5.076, 3.48, 5.842], [2.205, 9.547, 5.929], [0.645, 10.102, 5.774], [0.906, 2.618, 6.104], [0.977, 9.071, 8.741], [0.717, 1.18, 5.302], [4.569, 4.342, 10.166], [3.995, 2.358, 6.37], [5.842, 6.102, 6.409], [2.51, 2.918, 5.978], [4.596, 0.791, 8.753], [4.29, 1.029, 10.305], [0.59, 2.769, 7.724], [10.373, 3.712, 5.428], [1.952, 7.214, 10.287], [10.183, 8.895, 5.079], [4.523, 0.812, 15.887], [6.052, 1.394, 12.085], [0.794, 2.179, 14.886], [9.816, 4.571, 22.099], [5.994, 0.723, 18.106], [6.202, 7.262, 16.406], [4.609, 6.21, 20.09], [1.068, 0.436, 22.392], [6.316, 8.344, 23.489], [2.812, 3.097, 23.491], [6.316, 9.818, 22.1], [5.678, 3.612, 19.609], [9.689, 1.606, 19.725], [6.316, 1.845, 21.907], [1.104, 0.485, 20.221], [1.074, 8.283, 19.968], [4.564, 1.801, 23.864], [1.066, 1.806, 23.864], [4.519, 0.913, 20.279], [6.389, 1.781, 19.762], [9.816, 3.099, 23.492], [2.818, 9.821, 22.106], [9.861, 7.078, 19.681], [6.313, 3.096, 23.491], [6.722, 2.601, 14.259], [1.066, 7.054, 23.865], [9.819, 8.348, 23.493], [4.428, 9.959, 17.46], [2.816, 1.848, 21.906], [8.202, 7.785, 16.431], [4.566, 0.434, 22.391], [4.564, 5.682, 22.385], [8.385, 9.296, 17.815], [6.319, 7.094, 21.902], [4.618, 8.565, 16.07], [8.062, 1.801, 23.863], [1.183, 9.651, 18.428], [9.131, 3.258, 16.241], [2.721, 1.755, 19.755], [8.067, 7.051, 23.858], [1.065, 5.687, 22.389], [6.569, 7.162, 19.775], [1.062, 4.248, 23.918], [8.205, 2.738, 18.963], [1.137, 5.817, 20.26], [5.88, 3.544, 16.914], [4.565, 4.242, 23.913], [1.189, 4.514, 18.657], [3.12, 3.5, 18.848], [9.822, 1.85, 21.908], [2.817, 8.346, 23.491], [7.815, 10.357, 16.206], [0.76, 2.911, 19.689], [6.454, 7.831, 14.437], [3.28, 8.754, 18.75], [8.064, 4.243, 23.914], [8.07, 5.906, 20.253], [9.818, 9.82, 22.105], [6.386, 5.954, 18.128], [9.891, 0.28, 18.232], [6.315, 4.568, 22.099], [2.773, 7.145, 19.747], [10.144, 8.27, 18.0], [4.568, 7.049, 23.858], [2.815, 7.098, 21.905], [9.827, 7.1, 21.906], [2.714, 0.667, 18.086], [8.065, 5.683, 22.387], [9.9, 5.494, 18.285], [2.813, 4.57, 22.103], [8.066, 0.432, 22.392], [4.568, 9.491, 23.916], [8.065, 9.492, 23.917], [1.068, 9.496, 23.921], [4.747, 4.611, 18.271], [4.411, 7.464, 14.004], [6.53, 1.54, 16.165], [6.218, 8.549, 18.15], [9.198, 6.339, 14.895], [7.367, 5.46, 15.608], [8.228, 8.363, 19.704], [8.011, 0.597, 20.329], [1.708, 9.372, 16.449], [4.015, 3.048, 12.247], [10.303, 8.317, 14.863], [5.579, 4.366, 14.765], [2.82, 1.659, 14.841], [2.276, 7.292, 14.782], [8.209, 9.104, 14.449], [2.71, 5.892, 18.028], [3.509, 3.624, 15.019], [8.774, 7.255, 12.986], [1.219, 3.818, 16.802], [2.44, 5.333, 15.711], [8.023, 4.44, 17.626]]}, "structure_after_r2SCAN": {"cell_angstrom": [10.5, 10.5, 29.0], "elements": "Si Si Si O O Si O Si O O O O O Si O Si O Si O O O Si O O Si O O O O O Si Si Si O Si Si O Si O O O O Si O Si O O O O O Si Si O O O Si Si O O O Si O O Si O O O O O O O O O O Hf O Hf Hf Hf O O Hf O O O O O O Hf Hf O Hf Hf O O Hf Hf O O Hf Hf Hf O O O Hf O Hf O Hf Hf O O O O O Hf O O Hf O O O O O O O O O O Hf O O O O O Hf O O Hf O O O Hf Lu Lu O Lu O O O O O O Lu Lu O Lu O O O O Lu Lu", "tags": "01111111100001010101110111110010001100111110011111000000000100001001011121112222112112211221212212122121211122121112112211112121121122212122222111111111111111111111", "positions_angstrom": [[6.223, 4.49, 6.447], [6.094, 4.549, 9.524], [8.3, 2.593, 10.553], [4.814, 5.194, 12.844], [8.11, -0.054, 13.303], [1.448, 5.632, 10.576], [1.088, 4.848, 9.212], [9.518, 7.057, 11.436], [8.473, 2.344, 12.144], [4.187, 0.811, 5.796], [7.568, 8.087, 5.898], [6.368, 3.982, 7.975], [7.666, 4.291, 5.699], [1.542, 8.16, 14.935], [9.73, 7.758, 7.379], [4.582, 1.364, 11.814], [4.166, 2.169, 7.991], [0.278, 2.912, 15.458], [9.373, 4.705, 7.634], [4.799, 5.44, 15.796], [2.162, 9.63, 11.109], [2.974, 9.499, 12.503], [4.89, 8.663, 6.252], [2.06, 9.335, 13.852], [7.463, 1.334, 12.94], [6.198, 6.114, 9.982], [8.458, 7.073, 10.21], [6.712, 9.095, 10.391], [3.679, 10.112, 8.09], [10.27, 10.38, 7.107], [7.274, 10.293, 9.356], [9.988, 9.17, 8.121], [6.169, 7.696, 6.707], [6.127, 0.39, 8.272], [6.963, 7.545, 9.799], [4.056, 4.383, 11.651], [9.416, 6.224, 5.35], [9.2, 7.764, 5.845], [9.616, 3.211, 9.865], [2.511, 4.863, 11.515], [4.124, 8.432, 12.417], [10.425, 8.387, 11.145], [1.294, 8.563, 10.27], [8.571, 9.499, 8.798], [10.389, 3.931, 8.646], [3.601, 0.512, 12.832], [7.913, 1.148, 9.951], [7.112, 3.673, 10.412], [10.542, 5.79, 11.37], [0.43, 4.44, 14.79], [9.216, 4.729, 6.003], [3.746, 9.859, 6.47], [6.428, 7.874, 8.331], [5.076, 3.48, 5.842], [2.205, 9.547, 5.929], [0.645, 10.102, 5.774], [0.906, 2.618, 6.104], [0.977, 9.071, 8.741], [0.717, 1.18, 5.302], [4.608, 4.263, 10.12], [3.995, 2.358, 6.37], [5.842, 6.102, 6.409], [2.51, 2.918, 5.978], [4.596, 0.791, 8.753], [4.278, 0.931, 10.304], [0.59, 2.769, 7.724], [10.373, 3.712, 5.428], [2.02, 7.109, 10.211], [10.183, 8.895, 5.079], [4.733, 0.229, 15.858], [6.127, 1.078, 12.026], [0.921, 1.695, 14.655], [10.06, 3.858, 21.985], [6.26, 0.119, 18.016], [6.415, 6.716, 16.3], [4.841, 5.529, 19.98], [1.311, -0.277, 22.278], [6.56, 7.631, 23.375], [3.056, 2.385, 23.378], [6.56, 9.105, 21.986], [5.921, 2.958, 19.499], [9.919, 0.949, 19.614], [6.559, 1.133, 21.793], [1.358, -0.195, 20.119], [1.304, 7.589, 19.879], [4.808, 1.088, 23.75], [1.31, 1.093, 23.75], [4.759, 0.21, 20.156], [6.639, 1.133, 19.671], [10.06, 2.387, 23.378], [3.061, 9.108, 21.992], [10.1, 6.399, 19.56], [6.557, 2.383, 23.377], [6.864, 2.11, 14.226], [1.31, 6.341, 23.751], [10.063, 7.636, 23.379], [4.676, 9.368, 17.44], [3.06, 1.135, 21.792], [8.434, 7.222, 16.319], [4.809, -0.279, 22.277], [4.807, 4.97, 22.271], [8.625, 8.678, 17.723], [6.563, 6.381, 21.788], [4.804, 8.019, 16.036], [8.306, 1.088, 23.749], [1.416, 8.986, 18.352], [9.317, 2.731, 16.101], [2.958, 1.1, 19.654], [8.311, 6.338, 23.744], [1.309, 4.974, 22.275], [6.813, 6.508, 19.671], [1.306, 3.535, 23.804], [8.444, 2.09, 18.854], [1.389, 5.115, 20.15], [6.106, 2.995, 16.803], [4.808, 3.529, 23.799], [1.428, 3.835, 18.53], [3.354, 2.853, 18.753], [10.066, 1.137, 21.794], [3.06, 7.634, 23.377], [8.059, 9.821, 16.145], [1.002, 2.23, 19.562], [6.642, 7.448, 14.381], [3.487, 8.107, 18.661], [8.308, 3.531, 23.8], [8.297, 5.222, 20.132], [10.062, 9.108, 21.991], [6.61, 5.353, 18.012], [10.136, -0.371, 18.142], [6.559, 3.855, 21.985], [3.002, 6.473, 19.639], [10.387, 7.618, 17.904], [4.811, 6.336, 23.744], [3.058, 6.385, 21.791], [10.07, 6.387, 21.792], [2.937, 0.052, 17.974], [8.308, 4.97, 22.273], [10.142, 4.825, 18.182], [3.056, 3.857, 21.989], [8.309, -0.28, 22.278], [4.812, 8.778, 23.802], [8.308, 8.78, 23.803], [1.312, 8.783, 23.808], [4.981, 3.98, 18.188], [4.588, 7.137, 13.937], [6.719, 0.984, 16.074], [6.445, 7.951, 18.084], [9.336, 5.858, 14.713], [7.527, 4.963, 15.447], [8.479, 7.681, 19.589], [8.255, -0.085, 20.211], [1.868, 8.827, 16.363], [4.154, 2.853, 12.197], [10.481, 7.83, 14.715], [5.731, 3.89, 14.642], [2.938, 1.155, 15.002], [2.455, 6.82, 14.662], [8.4, 8.707, 14.328], [2.921, 5.25, 17.913], [3.706, 3.103, 15.006], [8.826, 6.964, 12.872], [1.441, 3.181, 16.651], [2.641, 4.849, 15.63], [8.24, 3.834, 17.539]]}, "run_times": ["melt and quench of 2 cells with the learned potential PET-MAD, 64 runs (164 atoms): 2,737 to 4,659 s each on 4 vCPUs (AMD EPYC, Intel Xeon).", "r²SCAN relaxation, 128 runs (164 atoms): 130 to 1,307 s each on 16 vCPUs (AMD EPYC, Intel Xeon).", "HSE06 single point, 4 runs (164 atoms): 473 to 563 s each on 16 vCPUs (AMD EPYC)."]}